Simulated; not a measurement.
{"formula": "NiPd2Sb6", "space_group": "P-31m", "property": "Bader charges", "method": {"name": "r²SCAN, with Bader's analysis of the density", "program": "our DFT code", "known_error": "In our tests on over 100 crystals, our DFT code's and VASP's mean charges of an element differed by 0.01 e in the median, and by about 0.3 e at most, in perchlorates, where our DFT code's match a calculation with all the electrons."}, "notes": ["A Bader charge is not an oxidation state: in a salt it's usually smaller, and in an alloy it also counts how the atoms share the space.", "Our own script averages the atoms' charges, and gives any maximum of the density on a bond between two like atoms of a non-metal or metalloid to those atoms.", "Electrons between the atoms, as in an electride, count as an atom's unless the density has a maximum there.", "The values leave out spin–orbit coupling."], "structure": {"cell": {"a": 6.684, "c": 5.39}, "sites": [["Ni", "1a", 0, 0, 0], ["Pd", "2d", "1/3", "2/3", 0.5], ["Sb", "6k", 0.3517, 0, 0.2079]], "relaxed_in": "r²SCAN", "starting_structure": "a calculated one from the Alexandria database"}, "values": {"mean_charges_e": {"Ni": -0.19, "Pd": -0.53, "Sb": 0.21}, "mean_basin_volumes_Å3": {"Ni": 15.3, "Pd": 19.5, "Sb": 25.7}}, "ground_state": {"method": "r²SCAN", "program": "our DFT code", "energy_above_hull_meV_per_atom": 73, "magnetic_order": "none"}, "run_times": {"this_property": ["Our DFT code, r²SCAN single point with Bader charges (9 atoms, 576 k-points): 17 s on 4 vCPUs (AMD EPYC)."]}}